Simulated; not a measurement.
{"formula": "Re", "space_group": "P6_3/mmc", "property": "the thermal expansion, the Grüneisen parameter, and the volume and bulk modulus when warm", "method": {"name": "quasi-harmonic phonons, starting from the crystal as relaxed in r²SCAN", "program": "The DFT code; the learned potential PET-OMAD; the learned potential PET-MAD; the learned potential PET-OMat", "settings": {"functional": "r2SCAN", "axes": false}, "run_in": "r²SCAN", "by_quantity": ["bulk modulus: r²SCAN, Reuss's bound at 300 K", "Grüneisen parameter: r²SCAN, quasi-harmonic to first order, at 300 K", "heat capacity: r²SCAN, quasi-harmonic to first order, at constant pressure, with the electrons' part, if any, at 300 K", "linear thermal expansion: r²SCAN, quasi-harmonic to first order, at 300 K; a mean over directions", "mean linear thermal expansion: r²SCAN, quasi-harmonic to first order; a mean over directions"], "in_general": "Phonons at a few wavevectors are calculated with the crystal pulled and pushed, after relaxing it in the chosen functional. Grüneisen's relation gives the expansion, at the volume of 0 K. Further anharmonicity and magnetic disorder are left out. For 50 simple crystals at 300 K, PBEsol and r²SCAN were typically 5–10% off measurement, and one time in ten a quarter off (Adachi, 2009; Corruccini and Gniewek, 1961; others). The DFT code gives the forces and stresses. Our own scripts take the compliance and the phonons by finite differences, and sum over the modes. Learned potentials, on structures that they relaxed, usually guide the choice of wavevectors and swelling.", "caveats": ["Learned potentials only chose its wavevectors and screened its stability.", "This first-order formula was chosen here over the full quasi-harmonic one because it matched measured expansions better, and this crystal may have been among those compared."]}, "structure": {"cell": {"a": 2.758, "c": 4.462}, "sites": [["Re", "2c", "1/3", "2/3", 0.25]], "relaxed_in": "r²SCAN", "starting_structure": "a measured one from the Crystallography Open Database"}, "values": {"mean_linear_thermal_expansion_at_300_K_by_r²SCAN_in_10⁻⁶/K": 5.9, "mean_linear_thermal_expansion_from_300_to_1000_K_by_r²SCAN_in_10⁻⁶/K": 6.1, "mean_Grüneisen_parameter_at_300_K_by_r²SCAN": 2.47, "thermal_pressure_coefficient_at_300_K_by_r²SCAN_in_MPa/K": 6.83, "Reuss_bulk_modulus_at_300_K_by_r²SCAN_in_GPa": "380.0 (and 388.2 at 0 K without vibrations)", "heat_capacity_at_constant_pressure_at_300_K_by_r²SCAN_in_J/(K·mol_of_atoms)": 24.9, "volume_at_300_K_with_vibrations_by_r²SCAN_in_Å³_per_atom": "14.78 (and 14.70 without them)", "mean_linear_thermal_expansion_at_300_K_in_the_full_quasi-harmonic_approximation_by_r²SCAN_in_10⁻⁶/K": 6.1, "share_of_the_positive_part_of_the_expansion_at_300_K_that_modes_with_a_negative_Grüneisen_parameter_cancel_by_r²SCAN_in_%": 0}, "notes_on_the_results": {"notes": ["Thermal expansion, quasi-harmonic to first order, in the DFT code with r²SCAN. The phonons are frozen waves at 4 special wavevectors, in supercells of up to 8 atoms, with the crystal pulled and pushed by up to 0.8%. The wavevectors were chosen by the learned potentials PET-OMAD and PET-MAD, which give 5.1 and 7.2 × 10⁻⁶/K for the mean coefficient, on structures that the potentials relaxed and DFT didn't. In our tests such a set typically missed a denser one's mean coefficient by 1%, and one time in ten by 4%.", "At 300 K the mean linear coefficient is 5.9 × 10⁻⁶/K. The mean coefficient is 4.4 at 100 K, 5.6 at 200 K, 6.0 at 400 K, 6.1 at 500 K, 6.2 at 700 K, 6.3 at 1000 K and 6.3 at 1300 K, and averages 6.1 from 300 to 1000 K. The modes and the stiffness are kept as at 0 K, so a real crystal's coefficient usually rises further when hot.", "At 300 K the coefficient is the mean Grüneisen parameter, 2.47, times the heat capacity, 2.77 J/(K cm³), over three times the bulk modulus, 385.5 GPa by Reuss's bound, all at the volume that zero-point motion gives at 0 K. The first two multiply to the thermal pressure coefficient, by which the pressure rises at fixed volume: 6.83 MPa/K. The full quasi-harmonic approximation, which lets the crystal soften as it swells and here, as a simplification, takes each frequency as a straight line in the strain, gives 6.1 × 10⁻⁶/K, which is no surer.", "The lowest third of the modes, at 100 cm⁻¹ on average, have a Grüneisen parameter of 2.14, and add 1.7 × 10⁻⁶/K to the mean coefficient. For the middle third (135 cm⁻¹) those are 2.76 and 2.2, and for the highest (180 cm⁻¹) 2.60 and 2.0. In our test, a finer set of wavevectors typically moved such a parameter by under 0.1, but by up to 0.4, and a frequency by up to 6%. The electrons add 0.1 × 10⁻⁶/K to the mean coefficient. No mode at these wavevectors has a negative Grüneisen parameter.", "Zero-point motion changes the static crystal's volume by +0.18%, and warming to 300 K by a further +0.39%, which makes 14.78 Å³ per atom. That takes the bulk modulus from the static crystal's 388.2 GPa to 380.0. The heat capacity at 300 K is 24.5 J/(K·mol of atoms) at constant volume, and 24.9 at constant pressure. Of each, 0.5 is the electrons'.", "The calculated modes' frequencies follow, in cm⁻¹ at the volume of 0 K, with each one's Grüneisen parameter under an even pressure in brackets. At q = (0, 0, 1/4), which stands for 6.2% of the zone: 2 × 49 (1.66), 102 (1.88), 2 × 106 (1.77), 165 (3.58). At q = (1/4, 0, 1/4), which stands for 37.5% of the zone: 94 (1.92), 97 (2.01), 110 (2.45), 148 (2.67), 165 (2.50), 166 (2.74). At q = (1/2, 0, 1/4), which stands for 18.8% of the zone: 112 (2.39), 115 (3.51), 122 (2.01), 144 (2.68), 196 (2.59), 201 (2.67). At q = (1/4, 1/4, 1/4), which stands for 37.5% of the zone: 105 (2.38), 127 (2.46), 137 (2.84), 141 (3.09), 186 (2.62), 193 (2.36). Here q is in the reciprocal axes of the conventional cell.", "In DFT the crystal is stable at the wavevectors that were calculated, near the volume that zero-point motion gives it, and hasn't been tested elsewhere. The electrons are smeared by 0.25 eV, which can hide an instability that comes from states near the Fermi level. The crystal is stable throughout the zone in the learned potentials PET-OMAD, PET-MAD and PET-OMat, on structures that the potentials relaxed and DFT didn't. Left out are defects, melting and other changes of phase, and any anharmonicity beyond the modes' shift with strain."], "on_the_method": {"caveats": ["The wavevectors were chosen by the learned potentials PET-OMAD and PET-MAD, which give 5.1 and 7.2 × 10⁻⁶/K for the mean coefficient, on structures that the potentials relaxed and DFT didn't. In our tests such a set typically missed a denser one's mean coefficient by 1%, and one time in ten by 4%.", "For the middle third (135 cm⁻¹) those are 2.76 and 2.2, and for the highest (180 cm⁻¹) 2.60 and 2.0. In our test, a finer set of wavevectors typically moved such a parameter by under 0.1, but by up to 0.4, and a frequency by up to 6%."]}}, "run_times": {"this_calculation": ["The learned potential PET-OMAD, relaxation, and quasi-harmonic phonons in supercells (2-atom unit cell): 16 s on 4 vCPUs (AMD EPYC).", "The learned potential PET-MAD, relaxation, and quasi-harmonic phonons in supercells (2-atom unit cell): 24 s on 4 vCPUs (AMD EPYC).", "The learned potential PET-OMat, relaxation, and quasi-harmonic phonons in supercells (2-atom unit cell): 16 s on 4 vCPUs (AMD EPYC).", "r²SCAN single point, 20 runs: from 5 s (2 atoms, 8,640 k-points) to 61 s (8 atoms, 252 k-points) on 4 vCPUs, summing to 9.0 min.", "Together these used 40 vCPU-minutes."]}}